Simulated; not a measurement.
{"formula": "Sr3Au3In8", "space_group": "C2/m", "property": "Mössbauer parameters", "of": {"nucleus": "197Au"}, "method": {"name": "r²SCAN", "program": "dft", "known_error": "Those of linear gold(I) were 11 to 38% too small, and those of square-planar gold(III) up to 1.9 mm/s off, most of all where the measured one is near zero."}, "notes": ["Spin–orbit coupling is left out, which can move the gradients at and beside Au and In. In our tests it moved some heavy elements' by next to nothing, and Bi's in Bi₂Se₃ by over half.", "The line was fitted to shifts from −1.47 to +2.45 mm/s, so one outside that range may be further off."], "caution": "Some of these results are doubtful; see the notes after them.", "structure": {"cell": {"a": 17.599, "b": 4.824, "c": 10.404, "beta": 125.99}, "sites": [["Sr", "2a", 0, 0, 0], ["Sr", "4i", 0.29, 0, 0.2842], ["Au", "2c", 0, 0, 0.5], ["Au", "4i", 0.3493, 0, 0.9917], ["In", "4i", 0.1415, 0, 0.4324], ["In", "4i", 0.1509, 0, 0.8722], ["In", "4i", 0.3446, 0, 0.7199], ["In", "4i", 0.497, 0, 0.3224]], "relaxed_in": "r²SCAN", "starting_structure": "a calculated one from the Alexandria database"}, "values": {"sites": {"Au1": {"isomer_shift_mm_per_s": null, "quadrupole_splitting_mm_per_s": -0.38, "Vzz_1e21_V_per_m2": -3.54, "asymmetry": 0.09, "Vzz_axis": "at 30° to its shortest bond (to In)"}, "Au2": {"isomer_shift_mm_per_s": null, "quadrupole_splitting_mm_per_s": 1.0, "Vzz_1e21_V_per_m2": 9.39, "asymmetry": 0.01, "Vzz_axis": "towards a neighbouring In"}}}, "ground_state": {"method": "r²SCAN", "program": "dft", "energy_above_hull_meV_per_atom": 52, "magnetic_order": "none"}, "notes_on_the_results": {"notes": ["The parameters are for atoms at rest. Velocities are for the γ ray of 77.3 keV. The splitting has the sign of eQVzz, for the ground level's tabulated quadrupole moment Q of +547 mb (Stone, IAEA, INDC(NDS)-0833, 2021). A site's number counts its element's sites in the structure's order.", "At Au1 the isomer shift comes out as +2.17 mm/s.", "At Au1, a coarser mesh of k-points changes the quadrupole splitting by 0.02 mm/s.", "At Au2 the isomer shift comes out as +3.57 mm/s.", "By Löwdin's projections in the DFT code, Au1's d orbitals hold 9.63 electrons, and dxy + dx²−y² − (dxz + dyz)/2 − dz² is −0.01, with z along the axis of Vzz; Au2's d orbitals hold 9.62 electrons, and dxy + dx²−y² − (dxz + dyz)/2 − dz² is −0.03, with z along the axis of Vzz. These counts move charge from anions to cations, so they compare only between sites with like neighbours, and to about 0.03 electron. A positive imbalance makes Vzz more positive, but uneven p orbitals, which aren't counted, often outweigh it.", "The isomer shift is against a source in Pt, from the density at the nucleus by a straight line that is fitted to the measured shifts of 12 sites. It misses those by nearly a fifth of their range, so the shift isn't given as a value."]}, "run_times": {"this_property": ["r²SCAN single point with electric field gradients (14 atoms, 648 k-points): 98 s on 16 vCPUs (Intel Xeon).", "r²SCAN single point with electric field gradients on a coarser k-mesh as a check (14 atoms, 240 k-points): 3.6 min on 4 vCPUs (Intel Xeon).", "r²SCAN single point (14 atoms, 240 k-points): 18 s on 16 vCPUs (AMD EPYC).", "Together these used 45 vCPU-minutes."]}}